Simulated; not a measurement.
{"formula": "MgGa2TeSe3", "space_group": "P1", "property": "surface energy and band edges", "of": {"face": "(0 0 1)", "terminations": ["half a plane of Ga, with Te at 1.23 Å beneath it as cut", "half a plane of Ga, with 2 Se at 1.23 Å beneath it as cut"]}, "method": {"name": "r²SCAN+rVV10 on a slab, with HSE06 for the band edges that are marked so", "program": "dft", "known_error": "In our tests on ten faces, ionisation energies were on average 0.4 eV off in HSE06 and 0.8 in r²SCAN, and up to 1.1 and 1.7 too low (MgO), and seven faces' affinities 0.3 and 0.4 eV off on average, and up to 0.9 and 1.2; the surface energy is untested."}, "notes": ["The band edges are the crystal's own, and leave out the face's states in the gap, which either side may hold.", "The cut leaves half of one plane on each side, and a face that ends in a whole plane can have very different values.", "The cut breaks 4.4 Ga–Se (2.42 to 2.43 Å) and 1.5 Ga–Te (2.60 Å) bonds per nm², for the two new faces together.", "The slab's two sides differ, so its energy and stress are their means, and any pair of numbers is in the order of the terminations.", "The slab is bare and stoichiometric. A learned potential (PET-OMat) chose its cut and starting positions, from which r²SCAN+rVV10 relaxed it, with its middle held. A reconstruction may have been missed.", "The remaining notes are on the crystal's structure and ground state.", "The gap in r²SCAN+rVV10 is typically 20 to 30% too narrow, by our tests.", "With spin–orbit coupling a gap in r²SCAN+rVV10 is usually too narrow, so it needn't be nearer the real one than the gap without."], "caution": "Some of these results are doubtful; see the notes after them.", "structure": {"cell": {"a": 5.793, "b": 5.902, "c": 6.788, "alpha": 114.2, "beta": 114.46, "gamma": 91.08}, "sites": [["Mg", "1a", 0, 0, 0], ["Ga", "1a", 0.2162, 0.741, 0.4792], ["Ga", "1a", 0.4719, 0.5121, 0.9875], ["Te", "1a", 0.5948, 0.1405, 0.7038], ["Se", "1a", 0.0963, 0.6036, 0.7213], ["Se", "1a", 0.3761, 0.402, 0.2564], ["Se", "1a", 0.8447, 0.8723, 0.2533]], "relaxed_in": "r²SCAN+rVV10", "starting_structure": "a calculated one from the Open Quantum Materials Database", "slab": {"atoms": 56, "thickness_A": 22.0, "surface_cell": {"a": 5.9, "b": 11.59, "gamma": 88.9}}}, "values": {"mean_surface_energy_J_per_m2": 0.77, "ionisation_energy_eV": [5.72, 6.56], "electron_affinity_eV": [3.5, 4.34], "ionisation_energy_hse06_eV": [5.93, 6.82], "electron_affinity_hse06_eV": [3.3, 4.19], "filled_surface_states_above_valence_top_eV": 0.55, "empty_surface_states_below_conduction_bottom_eV": 0.8, "mean_tensile_surface_stress_averaged_over_directions_N_per_m": 0.6, "outer_atoms_move_out_from_slab_middle_A": [{"Ga": 0.26}, {"Ga": -1.88}]}, "ground_state": {"method": "r²SCAN+rVV10", "program": "dft", "energy_above_hull_meV_per_atom": 23, "magnetic_order": "none"}, "notes_on_the_results": {"notes": ["Relaxing forms new Te–Se bonds of 2.63 Å.", "It moves Ga atoms by up to 1.9 Å, so the values are of a face that has rearranged, and may no longer end as it was cut.", "The values leave out spin–orbit coupling, which takes the crystal's gap from 2.22 to 2.10 eV, and can move both band edges.", "Another cut of this face gives 0.86 J/m², as the mean of its two sides.", "Another cut of this face, which the learned potential puts about as low or lower, wasn't calculated to the end or failed a check."]}, "run_times": {"this_property": ["The learned potential PET-OMat, first guess at the structure, which DFT may not use (7 atoms): 9 s on 4 vCPUs (AMD EPYC).", "The learned potential PET-OMat, screening and relaxations of candidate slabs, 6 runs (at most 128 atoms): from 42 s (1 face) to 2.6 min (12 faces) on 16 vCPUs, summing to 8.6 min.", "r²SCAN+rVV10 single point, 40 runs: from 8 s (14 atoms, 40 k-points) to 6.3 min (56 atoms, 50 k-points, cell with vacuum) on 16 vCPUs, summing to 63 min.", "r²SCAN+rVV10 single point, 5 runs (7 atoms): from 15 s to 16 s (both of those: 60 k-points) on 4 vCPUs (Intel Xeon), summing to 76 s.", "r²SCAN+rVV10 relaxation in a fixed cell, 5 runs (cell with vacuum): from 37 s (42 atoms, 6 k-points, 8 steps) to 17 min (56 atoms, 28 k-points, 20 steps) on 16 vCPUs, summing to 28 min.", "r²SCAN+rVV10 single point with band energies (56 atoms, 15 k-points, bands at 22 k-points, cell with vacuum): 3.1 min on 16 vCPUs (Intel Xeon).", "r²SCAN+rVV10 single point with band energies, 2 runs (7 atoms, bands at 1 k-point): 11 s (45 k-points) and 18 s (4×4×4 k-mesh) on 4 vCPUs (Intel Xeon).", "HSE06 single point with band energies (7 atoms, 4×4×4 k-mesh, bands at 1 k-point): 34 s on 16 vCPUs (AMD EPYC).", "HSE06 single point, 2 runs (42 atoms, cell with vacuum): 93 s (6 k-points) and 12 min (8 k-points) on 16 vCPUs.", "Together these used 31 vCPU-hours.", "These runs were for 12 cuts of its faces together."]}}